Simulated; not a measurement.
{"formula": "Na2VOF4", "space_group": "C2/c", "property": "effective masses", "method": {"name": "r²SCAN+U without spin–orbit coupling or phonons, as the bare bands' conductivity masses, averaged over each edge's carriers at 300 K", "program": "The DFT code and BoltzTraP2 26.3.1"}, "notes": ["A carrier's mass is the harmonic mean over directions.", "The distance to the next band is the least at one k-point, among the states within 0.1 eV of the edge.", "A density-of-states mass is that of one band with both spins which would hold as many carriers.", "The moments are held in their order, which a real crystal may have lost at 300 K. Another order, even of nearly the same energy, can halve or double a heavy mass.", "Values are capped at 50 mₑ. A heavier mass is only rough, and the interpolation's noise can make it far too light.", "These masses can depend strongly on the U, and with the same U two codes differed by a quarter in one of our tests. Real carriers in such a crystal may hop as small polarons, which are left out.", "The remaining notes are on the crystal's structure and ground state.", "In our tests on five chlorides and bromides, the gap in r²SCAN with a U was up to 1.5 eV too narrow. We have tested no fluoride, whose gap may be several eV too narrow.", "r²SCAN+U can choose the wrong magnetic order, or give one to a crystal that really has none.", "A U can give moments to a compound with one d electron that really has none, as it does the metal SrVO₃, and VO₂, whose ions really pair."], "caution": "Some of these results are doubtful; see the notes after them.", "values": {"electron_mass_mₑ": "over 50", "electron_masses_by_direction_mₑ": {"at 6° from the normal to the ab plane": 36, "along b": "over 50", "at 6° from a": "over 50"}, "electron_density_of_states_mass_mₑ": 12, "effective_density_of_conduction_states_at_300_K_per_cm3": 9.9e+20, "conduction_bottom_at": "Γ", "distance_to_the_next_conduction_band_of_its_spin_eV": 0.0, "distance_to_the_conduction_bottom_of_the_other_spin_eV": 0.78, "hole_mass_mₑ": "over 50", "hole_masses_by_direction_mₑ": {"along b": "over 50", "at 8° from the normal to the ab plane": "over 50", "at 8° from a": "over 50"}, "hole_density_of_states_mass_mₑ": 23, "effective_density_of_valence_states_at_300_K_per_cm3": 2.7e+21, "valence_top_at": "Γ", "distance_to_the_next_valence_band_of_its_spin_eV": 0.0, "distance_to_the_valence_top_of_the_other_spin_eV": 2.53}, "structure": {"cell": {"a": 12.628, "b": 10.198, "c": 6.722, "beta": 107.11}, "sites": [["Na", "8f", 0.1019, 0.1062, 0.1241], ["Na", "8f", 0.1667, 0.4039, 0.0312], ["V", "8f", 0.1347, 0.2626, 0.5818], ["O", "8f", 0.0133, 0.3263, 0.5116], ["F", "8f", 0.0932, 0.0909, 0.4611], ["F", "8f", 0.1544, 0.1877, 0.8494], ["F", "8f", 0.1885, 0.3027, 0.3437], ["F", "8f", 0.2121, 0.4151, 0.7271]], "relaxed_in": "r²SCAN+U (U = 1 eV on V)", "starting_structure": "a calculated one from the Materials Project"}, "ground_state": {"method": "r²SCAN+U", "program": "dft", "energy_above_hull_meV_per_atom": 0, "magnetic_order": "ferromagnetic", "kind_of_order_is_decided_in_this_method": false}, "notes_on_the_results": {"notes": ["Electrons, whose edge lies at Γ: 36.4 mₑ at 6° from the normal to the ab plane, 67 along b and 83 at 6° from a, with a harmonic mean of 55. Their density-of-states mass, that of one band with both spins which would hold as many carriers as all their valleys do, is 11.6 mₑ. At the edge's own wavevector, the next band of its spin lies 0.12 eV higher. Among the states within 0.1 eV of the edge, that vertical distance falls to zero. The other spin's edge lies about 0.78 eV higher.", "Holes, whose edge lies at Γ: 87 mₑ along b, 110 at 8° from the normal to the ab plane and 500 at 8° from a, with a harmonic mean of 130. Their density-of-states mass, that of one band with both spins which would hold as many carriers as all their valleys do, is 22.6 mₑ. At the edge's own wavevector, the next band of its spin lies 0.05 eV lower. Among the states within 0.1 eV of the edge, that vertical distance falls to zero. The other spin's edge lies about 2.53 eV lower.", "The gap of these bands, 2.50 eV, is well under HSE06's, 4.34, but HSE06 can overstate the gaps of such compounds, so either may be the nearer.", "The remaining notes are on the crystal's structure and ground state.", "The magnetic order is undecided, since the lowest states are too close to rank with confidence.", "The gap depends on the order: in r²SCAN+U and on the same k-points, another state, with opposed spins and no net moment, has a gap that is 0.08 eV wider."], "on_the_method": {"known_error": "We have no test on magnets or on bands as narrow as its electrons' and holes', whose masses depend strongly on the functional and the U, and whose real carriers often hop as small polarons."}}, "run_times": {"this_property": ["r²SCAN+U single point with band energies, 5 runs (32 atoms, 108 k-points, spin-polarised): from 27 s (bands at 1 k-point) to 2.1 min (bands at 320 k-points) on 16 vCPUs (AMD EPYC), summing to 5.8 min.", "BoltzTraP2, band interpolation and Boltzmann transport (32 atoms, 12 bands, 83 irreducible k-points): 7 s on 4 vCPUs (AMD EPYC).", "Together these used 94 vCPU-minutes."]}}